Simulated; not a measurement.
{"subject": "Diffusion of Al along the Σ3 (111)[1-10] symmetric tilt boundary of Mo (bcc)", "series": ["Solutes and the host's own atoms diffusing along the Σ3 (111)[1-10] symmetric tilt boundary of Mo (bcc), in which the moving element changes", "Diffusion of Al along grain boundaries of Mo (bcc), in which the boundary changes", "Diffusion of Al along the Σ3 (111)[1-10] symmetric tilt boundary of metals, in which the host changes"], "method": "Plane-wave PAW r²SCAN, at a cutoff of 450 eV, with no spin–orbit coupling, zero-point energy, tunnelling or entropy. The periodic cell has 120 sites and one defect, 8.9 Å from its images. Its size is fixed, as are the atoms at its second boundary, 13.9 Å away. The perfect crystal's cell has 128 sites, and meshes that are about as dense. A learned potential proposed the defect's forms and the hops between them, some of several atoms at once, within about 4.5 Å of the boundary. An optimiser of ours then relaxed on r²SCAN's forces the forms that might be lowest, and the forms and saddles of the lowest routes, aiming at 0.03 eV/Å, on 6 k-points and with a Gaussian smearing of 0.25 eV. Those runs had no spin. It passed by those of the host's hops that the potential, corrected by the case's DFT results, put about 0.3 eV or more under their route's top. For some lesser hop it found only a path that stays under the route's top, and no saddle. Hops in which atoms pass from site to site in a ring round the cell were left out. Each relaxed hop was traced from end to end, in steps that move no atom by more than about 1 Å, so a short one may have no points but its ends and its top. No frequencies were calculated. Each energy is a single point on 30 k-points, with a search for lower electronic states, extrapolated from a smearing of 0.15 eV. There the program solves a few k-points and interpolates to the rest, and the search's trials take a coarser mesh. The other methods are such single points on r²SCAN's deciding structures, on 30 k-points, scaled to their own volume of Mo: PBEsol (300 eV, lengths × 0.9932) and RPBE (300 eV, lengths × 1.008). Lengths, charges and moments are r²SCAN's. A route is a chain of hops that carries Al on without end, at least partly along the named direction, and its migration barrier is its highest point over that defect's lowest form. A guest and its vacancy or extra atom travel together, within about half the cell's width, so routes on which they part are left out. Each activation energy counts from the lowest state in its own cell, so where the boundary binds the mover it can have a higher one than the crystal and still carry more. An activation energy adds the cost of forming that defect from the lowest state of Al in the same cell, with the host's atoms taken from or given to the perfect crystal.", "known_errors": "In random cases without a gap, a second search, twice as hard and on another potential, changed the easiest direction's value by 0.03 eV on average (2% of the mean value), and by over 0.1 eV in 4 of 32, and the other direction's by 0.02 eV on average (1% of the mean value), and by over 0.1 eV in 3 of 32. In tests, mostly of metals' grain boundaries, a new search in a cell of about twice the area changed the easiest direction's value by 0.15 eV on average (8% of the mean value), and by over 0.1 eV in 7 of 12, and the other direction's by 0.13 eV on average (6% of the mean value), and by over 0.1 eV in 3 of 11. One ordered boundary or interface at 0 K isn't a real one, which is more disordered and has many routes.", "lab_check": "This sort missed its lab check, of activation energies in metals. Differences between guests in one metal were off by 0.41 eV, or 148% of their measured size. Differences between metals' self-diffusion were off by 0.50 eV, or 54% of their measured size. Most guests' measurements are of the triple product, which includes segregation, and were compared with the route's top over the guest in the perfect crystal. The median of three of our higher-energy boundaries stood for a polycrystal. Each was taken in its easiest direction, though a real polycrystal needs the harder ones too.", "clean_boundary": {"method": "r²SCAN", "crystal": "bcc", "sigma": 3, "disorientation_deg": 60.0, "energy_J_m2": 2.026, "excess_volume_A": 0.26, "work_of_separation_J_m2": 4.41, "roomiest_hole_radius_A": 2.1, "roomiest_hole_radius_in_the_bulk_A": 1.76, "repeat_in_coincidence_cells": 1, "found_by": "A search of 2,861 trials on interatomic potentials, ranked by the learned PET-MAD, varied the grains' slide, the boundary's number of atoms and its repeat, at the crystal's composition. r²SCAN relaxed the lowest candidates, and this is the lowest of those that ended soundly, or the simplest that ties with it. Another form lies within 3% of its energy."}, "in_the_perfect_crystal": [{"defect": "Al on a site", "searched": {"PET-MAD": {"starts": 5, "forms": 1}, "r²SCAN": {"forms": 1}}, "forms": [{"form": "A", "Al": {"neighbours_A": {"Mo": [2.76, 2.76, 2.76, 2.76, 2.76, 2.76, 2.76, 2.76, 3.11, 3.11, 3.11, 3.11, 3.11, 3.11]}, "next_atom_beyond_those_A": 4.46, "Voronoi_volume_A3": 15.9, "from_the_nearest_Mo_site_A": 0.0, "Bader_charge_e": 1.03}, "over_the_lowest_form_eV": {"r²SCAN": 0.0}}], "lowest_form_over_the_lowest_state_of_Al_here_eV": {"r²SCAN": 0.0, "PBEsol": 0.0, "RPBE": 0.0}}, {"defect": "Al in place of Mo, with one Mo vacancy", "searched": {"PET-MAD": {"starts": 25, "forms": 7, "paths": 24}, "r²SCAN": {"forms": 8, "paths": 5, "further_tops_looked_at": 4}}, "forms": [{"form": "A", "Al": {"neighbours_A": {"Mo": [2.73, 2.73, 2.73, 2.78, 2.78, 2.78, 2.86, 3.03, 3.03, 3.03, 3.18, 3.18, 3.18]}, "next_atom_beyond_those_A": 4.33, "Voronoi_volume_A3": 17.6, "from_the_nearest_Mo_site_A": 0.13, "Bader_charge_e": 0.94}, "emptiest_Mo_site_before_it_was_emptied": {"neighbours_A": {"Mo": [2.73, 2.73, 2.73, 2.73, 2.73, 2.73, 2.73, 2.73, 3.15, 3.15, 3.15, 3.15, 3.15, 3.15]}, "next_atom_beyond_those_A": 4.46, "Voronoi_volume_A3": 15.6}, "nearest_atom_to_that_site_now_A": 2.6, "Al_to_that_A": 2.6, "over_the_lowest_form_eV": {"r²SCAN": 0.0}}, {"form": "B", "Al": {"neighbours_A": {"Mo": [2.76, 2.76, 2.76, 2.76, 2.76, 2.76, 2.76, 2.77, 3.11, 3.11, 3.11, 3.11, 3.11, 3.11]}, "next_atom_beyond_those_A": 4.46, "Voronoi_volume_A3": 15.9, "from_the_nearest_Mo_site_A": 0.01, "Bader_charge_e": 1.02}, "emptiest_Mo_site_before_it_was_emptied": {"neighbours_A": {"Mo": [2.73, 2.73, 2.73, 2.73, 2.73, 2.73, 2.73, 2.73, 3.15, 3.15, 3.15, 3.15, 3.15, 3.15]}, "next_atom_beyond_those_A": 4.46, "Voronoi_volume_A3": 15.6}, "nearest_atom_to_that_site_now_A": 2.7, "Al_to_that_A": 5.22, "over_the_lowest_form_eV": {"r²SCAN": 0.08}}, {"form": "C", "Al": {"neighbours_A": {"Mo": [2.75, 2.76, 2.76, 2.76, 2.76, 2.76, 2.76, 2.76, 3.1, 3.1, 3.1, 3.1, 3.11]}, "next_atom_beyond_those_A": 4.44, "Voronoi_volume_A3": 16.2, "from_the_nearest_Mo_site_A": 0.0, "Bader_charge_e": 0.92}, "emptiest_Mo_site_before_it_was_emptied": {"neighbours_A": {"Mo": [2.73, 2.73, 2.73, 2.73, 2.73, 2.73, 2.73, 2.73, 3.15, 3.15, 3.15, 3.15, 3.15, 3.15]}, "next_atom_beyond_those_A": 4.46, "Voronoi_volume_A3": 15.6}, "nearest_atom_to_that_site_now_A": 2.71, "Al_to_that_A": 3.15, "over_the_lowest_form_eV": {"r²SCAN": 0.32}}], "lowest_form_over_the_lowest_state_of_Al_here_eV": {"r²SCAN": 2.97, "PBEsol": 2.89, "RPBE": 2.67}, "main_hops": [{"hop": 1, "between_forms": ["A", "A"], "atoms_that_move_A": [["Al", 2.47]], "Al_at_the_top": {"neighbours_A": {"Mo": [2.66, 2.66, 2.66, 2.66, 2.66, 2.66]}, "next_atom_beyond_those_A": 3.39, "Voronoi_volume_A3": 19.4, "Bader_charge_e": 1.1}, "top_over_its_two_ends_eV": {"r²SCAN": [0.77, 0.77]}, "top_over_the_lowest_form_eV": {"r²SCAN": 0.77}}, {"hop": 2, "between_forms": ["A", "C"], "atoms_that_move_A": [["Mo", 2.68]], "Mo_at_the_top": {"neighbours_A": {"Mo": [2.64, 2.65, 2.66, 2.69, 2.69], "Al": [2.7]}, "next_atom_beyond_those_A": 3.28, "Voronoi_volume_A3": 19.2, "Bader_charge_e": -0.08}, "top_over_its_two_ends_eV": {"r²SCAN": [1.48, 1.16]}, "top_over_the_lowest_form_eV": {"r²SCAN": 1.48}}], "lowest_route_in_any_direction": {"hops_in_a_repeat": 5, "repeat_A": 2.74, "highest_hop": 2, "migration_barrier_eV": {"r²SCAN": 1.48, "PBEsol": 1.38, "RPBE": 1.31}}}, {"defect": "Al as an interstitial, or on a site beside an interstitial Mo atom", "not_calculated": "The learned potential put this defect's forms, and any routes that it found, over 1 eV above another's."}], "at_the_boundary": [{"defect": "Al on a site", "searched": {"PET-MAD": {"starts": 25, "forms": 10}, "r²SCAN": {"forms": 5}}, "forms": [{"form": "A", "Al": {"height_A": 0.01, "neighbours_A": {"Mo": [2.8, 2.8, 2.84, 2.84, 2.86, 2.88, 2.95, 2.97, 3.07, 3.09, 3.19, 3.21, 3.3, 3.31]}, "next_atom_beyond_those_A": 4.45, "Voronoi_volume_A3": 18.3, "from_the_nearest_Mo_site_A": 0.01, "Bader_charge_e": 0.87}, "over_the_lowest_form_eV": {"r²SCAN": 0.0}}, {"form": "B", "Al": {"height_A": 1.34, "neighbours_A": {"Mo": [2.47, 2.53, 2.66, 2.67, 2.67, 2.8, 2.9, 2.93, 2.93, 2.94, 2.99]}, "next_atom_beyond_those_A": 4.04, "Voronoi_volume_A3": 15.3, "from_the_nearest_Mo_site_A": 0.13, "Bader_charge_e": 1.06}, "over_the_lowest_form_eV": {"r²SCAN": 0.07}}], "lowest_form_over_the_lowest_state_of_Al_here_eV": {"r²SCAN": 0.0, "PBEsol": 0.0, "RPBE": 0.0}}, {"defect": "Al in place of Mo, with one Mo vacancy", "searched": {"PET-MAD": {"starts": 261, "forms": 235, "paths": 302}, "r²SCAN": {"forms": 31, "paths": 15, "further_tops_looked_at": 11}}, "forms": [{"form": "A", "Al": {"height_A": 1.35, "neighbours_A": {"Mo": [2.47, 2.5, 2.68, 2.68, 2.71, 2.82, 2.83, 2.87, 2.93, 2.94, 3.0]}, "next_atom_beyond_those_A": 4.01, "Voronoi_volume_A3": 15.2, "from_the_nearest_Mo_site_A": 0.15, "Bader_charge_e": 1.03}, "emptiest_Mo_site_before_it_was_emptied": {"height_A": 1.22, "neighbours_A": {"Mo": [2.44, 2.57, 2.66, 2.67, 2.67, 2.74, 2.83, 2.96, 3.05, 3.05, 3.05]}, "next_atom_beyond_those_A": 3.89, "Voronoi_volume_A3": 15.4}, "nearest_atom_to_that_site_now_A": 2.03, "Al_to_that_A": 4.42, "host_atoms_well_off_their_sites": 1, "over_the_lowest_form_eV": {"r²SCAN": 0.0}}, {"form": "B", "Al": {"height_A": 1.33, "neighbours_A": {"Mo": [2.47, 2.5, 2.67, 2.69, 2.71, 2.81, 2.82, 2.89, 2.93, 2.95, 2.99]}, "next_atom_beyond_those_A": 4.02, "Voronoi_volume_A3": 15.2, "from_the_nearest_Mo_site_A": 0.15, "Bader_charge_e": 1.03}, "emptiest_Mo_site_before_it_was_emptied": {"height_A": 1.21, "neighbours_A": {"Mo": [2.44, 2.57, 2.66, 2.67, 2.67, 2.73, 2.87, 2.95, 3.05, 3.05, 3.05]}, "next_atom_beyond_those_A": 3.91, "Voronoi_volume_A3": 15.4}, "nearest_atom_to_that_site_now_A": 2.03, "Al_to_that_A": 4.4, "host_atoms_well_off_their_sites": 1, "over_the_lowest_form_eV": {"r²SCAN": 0.02}}, {"form": "C", "Al": {"height_A": 1.33, "neighbours_A": {"Mo": [2.46, 2.49, 2.69, 2.7, 2.71, 2.78, 2.83, 2.86, 2.93, 2.95, 2.97]}, "next_atom_beyond_those_A": 3.96, "Voronoi_volume_A3": 15.1, "from_the_nearest_Mo_site_A": 0.14, "Bader_charge_e": 1.04}, "emptiest_Mo_site_before_it_was_emptied": {"height_A": 1.21, "neighbours_A": {"Mo": [2.44, 2.57, 2.66, 2.67, 2.67, 2.73, 2.87, 2.95, 3.05, 3.05, 3.05]}, "next_atom_beyond_those_A": 3.91, "Voronoi_volume_A3": 15.4}, "nearest_atom_to_that_site_now_A": 1.96, "Al_to_that_A": 4.4, "over_the_lowest_form_eV": {"r²SCAN": 0.21}}, {"form": "D", "Al": {"height_A": 0.94, "neighbours_A": {"Mo": [2.71, 2.72, 2.72, 2.8, 2.8, 2.81, 2.86, 2.95, 3.09, 3.19, 3.21, 3.21, 3.24]}, "next_atom_beyond_those_A": 3.74, "Voronoi_volume_A3": 17.4, "from_the_nearest_Mo_site_A": 1.0, "Bader_charge_e": 0.97}, "emptiest_Mo_site_before_it_was_emptied": {"height_A": 1.21, "neighbours_A": {"Mo": [2.44, 2.57, 2.66, 2.67, 2.67, 2.73, 2.87, 2.95, 3.05, 3.05, 3.05]}, "next_atom_beyond_those_A": 3.91, "Voronoi_volume_A3": 15.4}, "nearest_atom_to_that_site_now_A": 2.21, "Al_to_that_A": 4.91, "host_atoms_well_off_their_sites": 3, "over_the_lowest_form_eV": {"r²SCAN": 0.3}}, {"form": "E", "Al": {"height_A": 1.25, "neighbours_A": {"Mo": [2.74, 2.76, 2.77, 2.78, 2.79, 2.93, 3.09, 3.14, 3.14, 3.22, 3.24, 3.32]}, "next_atom_beyond_those_A": 3.55, "Voronoi_volume_A3": 18.8, "from_the_nearest_Mo_site_A": 0.8, "Bader_charge_e": 0.77}, "emptiest_Mo_site_before_it_was_emptied": {"height_A": 1.21, "neighbours_A": {"Mo": [2.44, 2.57, 2.66, 2.67, 2.67, 2.73, 2.87, 2.95, 3.05, 3.05, 3.05]}, "next_atom_beyond_those_A": 3.91, "Voronoi_volume_A3": 15.4}, "nearest_atom_to_that_site_now_A": 2.17, "Al_to_that_A": 2.19, "host_atoms_well_off_their_sites": 3, "over_the_lowest_form_eV": {"r²SCAN": 0.31}}, {"form": "F", "Al": {"height_A": 1.55, "neighbours_A": {"Mo": [2.72, 2.74, 2.76, 2.76, 2.83, 2.87, 3.04, 3.06, 3.07, 3.2, 3.36, 3.42, 3.52, 3.54]}, "next_atom_beyond_those_A": 4.0, "Voronoi_volume_A3": 18.6, "from_the_nearest_Mo_site_A": 0.52, "Bader_charge_e": 0.79}, "emptiest_Mo_site_before_it_was_emptied": {"height_A": 1.21, "neighbours_A": {"Mo": [2.44, 2.57, 2.66, 2.67, 2.67, 2.73, 2.87, 2.95, 3.05, 3.05, 3.05]}, "next_atom_beyond_those_A": 3.91, "Voronoi_volume_A3": 15.4}, "nearest_atom_to_that_site_now_A": 1.97, "Al_to_that_A": 2.23, "over_the_lowest_form_eV": {"r²SCAN": 0.43}}, {"form": "G", "Al": {"height_A": 0.93, "neighbours_A": {"Mo": [2.7, 2.7, 2.74, 2.76, 2.77, 2.84, 2.87, 2.92, 3.17, 3.17, 3.23, 3.24, 3.26]}, "next_atom_beyond_those_A": 3.73, "Voronoi_volume_A3": 17.4, "from_the_nearest_Mo_site_A": 1.01, "Bader_charge_e": 0.98}, "emptiest_Mo_site_before_it_was_emptied": {"height_A": 1.21, "neighbours_A": {"Mo": [2.44, 2.57, 2.66, 2.67, 2.67, 2.73, 2.87, 2.95, 3.05, 3.05, 3.05]}, "next_atom_beyond_those_A": 3.91, "Voronoi_volume_A3": 15.4}, "nearest_atom_to_that_site_now_A": 2.16, "Al_to_that_A": 4.9, "host_atoms_well_off_their_sites": 2, "over_the_lowest_form_eV": {"r²SCAN": 0.48}}, {"form": "H", "Al": {"height_A": 1.41, "neighbours_A": {"Mo": [2.76, 2.77, 2.79, 2.79, 2.8, 2.89, 3.11, 3.13, 3.19, 3.22, 3.24, 3.3]}, "next_atom_beyond_those_A": 3.63, "Voronoi_volume_A3": 19.0, "from_the_nearest_Mo_site_A": 0.65, "Bader_charge_e": 0.76}, "emptiest_Mo_site_before_it_was_emptied": {"height_A": 1.21, "neighbours_A": {"Mo": [2.44, 2.57, 2.66, 2.67, 2.67, 2.73, 2.87, 2.95, 3.05, 3.05, 3.05]}, "next_atom_beyond_those_A": 3.91, "Voronoi_volume_A3": 15.4}, "nearest_atom_to_that_site_now_A": 1.97, "Al_to_that_A": 2.16, "over_the_lowest_form_eV": {"r²SCAN": 0.48}}, {"form": "I", "Al": {"height_A": 1.47, "neighbours_A": {"Mo": [2.74, 2.76, 2.77, 2.78, 2.79, 2.93, 3.09, 3.15, 3.16, 3.22, 3.25, 3.29]}, "next_atom_beyond_those_A": 3.57, "Voronoi_volume_A3": 18.8, "from_the_nearest_Mo_site_A": 0.58, "Bader_charge_e": 0.78}, "emptiest_Mo_site_before_it_was_emptied": {"height_A": 1.21, "neighbours_A": {"Mo": [2.44, 2.57, 2.66, 2.67, 2.67, 2.73, 2.87, 2.95, 3.05, 3.05, 3.05]}, "next_atom_beyond_those_A": 3.91, "Voronoi_volume_A3": 15.4}, "nearest_atom_to_that_site_now_A": 1.97, "Al_to_that_A": 2.2, "over_the_lowest_form_eV": {"r²SCAN": 0.49}}], "lowest_form_over_the_lowest_state_of_Al_here_eV": {"r²SCAN": 0.89, "PBEsol": 0.88, "RPBE": 0.82}, "main_hops": [{"hop": 1, "between_forms": ["H", "C"], "atoms_that_move_A": [["Mo", 2.42], ["Al", 2.19]], "Al_at_the_top": {"height_A": 1.34, "neighbours_A": {"Mo": [2.67, 2.68, 2.71, 2.73, 2.73, 2.75, 2.76, 2.85, 3.16, 3.19, 3.2, 3.39]}, "next_atom_beyond_those_A": 4.07, "Voronoi_volume_A3": 16.7}, "top_over_its_two_ends_eV": {"r²SCAN": [0.23, 0.5]}, "top_over_the_lowest_form_eV": {"r²SCAN": 0.71}}, {"hop": 2, "between_forms": ["F", "C"], "atoms_that_move_A": [["Mo", 2.29], ["Al", 2.14]], "Al_at_the_top": {"height_A": 1.41, "neighbours_A": {"Mo": [2.66, 2.67, 2.68, 2.69, 2.69, 2.69, 2.75, 2.85, 3.15, 3.25, 3.29, 3.38]}, "next_atom_beyond_those_A": 4.11, "Voronoi_volume_A3": 16.4}, "top": "A saddle that converged only to 0.24 eV/Å.", "top_over_its_two_ends_eV": {"r²SCAN": [0.33, 0.55]}, "top_over_the_lowest_form_eV": {"r²SCAN": 0.76}}, {"hop": 3, "between_forms": ["G", "H"], "atoms_that_move_A": [["Mo", 2.39], ["Mo", 2.18], ["Mo", 1.02]], "Mo_at_the_top": {"height_A": 1.33, "neighbours_A": {"Mo": [2.48, 2.52, 2.7, 2.74, 2.78, 2.86, 2.92, 2.94, 3.05]}, "next_atom_beyond_those_A": 3.32, "Voronoi_volume_A3": 16.8, "Bader_charge_e": -0.06}, "top_over_its_two_ends_eV": {"r²SCAN": [0.58, 0.58]}, "top_over_the_lowest_form_eV": {"r²SCAN": 1.06}}, {"hop": 4, "between_forms": ["G", "one that isn't listed"], "atoms_that_move_A": [["Mo", 2.46], ["Mo", 2.45], ["Al", 0.9], ["Mo", 0.9]], "Al_at_the_top": {"height_A": 1.41, "neighbours_A": {"Mo": [2.75, 2.75, 2.81, 2.82, 2.84, 2.96, 3.1, 3.15, 3.17, 3.21, 3.21, 3.3, 3.32]}, "next_atom_beyond_those_A": 3.57, "Voronoi_volume_A3": 18.8, "Bader_charge_e": 0.88}, "top_over_the_lowest_form_eV": {"r²SCAN": 1.06}}, {"hop": 5, "between_forms": ["G", "I"], "atoms_that_move_A": [["Mo", 2.23], ["Mo", 2.18], ["Mo", 0.99]], "Mo_at_the_top": {"height_A": 1.33, "neighbours_A": {"Mo": [2.59, 2.6, 2.73, 2.75, 2.75, 2.76, 2.94, 3.03]}, "next_atom_beyond_those_A": 3.3, "Voronoi_volume_A3": 17.9, "Bader_charge_e": 0.05}, "top_over_its_two_ends_eV": {"r²SCAN": [0.6, 0.59]}, "top_over_the_lowest_form_eV": {"r²SCAN": 1.08}}, {"hop": 6, "between_forms": ["E", "D"], "atoms_that_move_A": [["Mo", 2.5], ["Mo", 2.47]], "Mo_at_the_top": {"height_A": 1.38, "neighbours_A": {"Mo": [2.49, 2.51, 2.67, 2.78, 2.86, 2.87, 2.91, 2.91], "Al": [2.9]}, "next_atom_beyond_those_A": 3.25, "Voronoi_volume_A3": 16.7, "Bader_charge_e": -0.14}, "top_over_its_two_ends_eV": {"r²SCAN": [0.78, 0.78]}, "top_over_the_lowest_form_eV": {"r²SCAN": 1.08}}], "lowest_route_along_[1-10]": {"hops_in_a_repeat": 6, "repeat_A": {"[1-10]": 4.46, "[11-2]": 0.0}, "highest_hop": 5, "migration_barrier_eV": {"r²SCAN": 1.08, "PBEsol": 0.87, "RPBE": 0.87}}, "lowest_route_along_[11-2]": {"hops_in_a_repeat": 10, "repeat_A": {"[1-10]": 2.23, "[11-2]": 3.86}, "highest_hop": 6, "migration_barrier_eV": {"r²SCAN": 1.08, "PBEsol": 0.87, "RPBE": 0.87}}}, {"defect": "Al as an interstitial, or on a site beside an interstitial Mo atom", "searched": {"PET-MAD": {"starts": 211, "forms": 87, "paths": 967}, "r²SCAN": {"forms": 9, "paths": 8, "further_tops_looked_at": 16}}, "forms": [{"form": "A", "Al": {"height_A": 2.71, "neighbours_A": {"Mo": [2.34, 2.34, 2.64, 2.64, 2.64, 2.8, 2.81, 2.84, 2.85, 2.9, 2.9]}, "next_atom_beyond_those_A": 3.86, "Voronoi_volume_A3": 13.8, "from_the_nearest_Mo_site_A": 0.8, "Bader_charge_e": 1.26}, "Mo_atom_farthest_off_a_site": {"height_A": 0.37, "neighbours_A": {"Al": [2.34], "Mo": [2.48, 2.67, 2.67, 2.68, 2.77, 2.79, 2.8, 3.01, 3.01, 3.01]}, "next_atom_beyond_those_A": 3.45, "Voronoi_volume_A3": 14.6, "from_the_nearest_Mo_site_A": 1.56}, "Al_to_that_A": 2.34, "host_atoms_well_off_their_sites": 4, "over_the_lowest_form_eV": {"r²SCAN": 0.0}}, {"form": "B", "Al": {"height_A": 0.01, "neighbours_A": {"Mo": [2.34, 2.34, 2.64, 2.64, 2.64, 2.8, 2.81, 2.84, 2.85, 2.9, 2.91]}, "next_atom_beyond_those_A": 3.86, "Voronoi_volume_A3": 13.8, "from_the_nearest_Mo_site_A": 1.92, "Bader_charge_e": 1.28}, "over_the_lowest_form_eV": {"r²SCAN": 0.13}}, {"form": "C", "Al": {"height_A": 2.71, "neighbours_A": {"Mo": [2.67, 2.7, 2.71, 2.91, 2.91, 2.92, 2.92, 3.05, 3.06, 3.07, 3.07, 3.23, 3.24]}, "next_atom_beyond_those_A": 3.66, "Voronoi_volume_A3": 17.8, "from_the_nearest_Mo_site_A": 0.33, "Bader_charge_e": 1.0}, "Mo_atom_farthest_off_a_site": {"height_A": 0.38, "neighbours_A": {"Mo": [2.33, 2.5, 2.65, 2.67, 2.7, 2.76, 2.79, 2.88, 3.0, 3.01, 3.04]}, "next_atom_beyond_those_A": 3.38, "Voronoi_volume_A3": 14.6, "from_the_nearest_Mo_site_A": 1.56}, "Al_to_that_A": 3.66, "host_atoms_well_off_their_sites": 4, "over_the_lowest_form_eV": {"r²SCAN": 0.46}}], "lowest_form_over_the_lowest_state_of_Al_here_eV": {"r²SCAN": 0.49, "PBEsol": 0.52, "RPBE": 0.5}, "main_hops": [{"hop": 1, "between_forms": ["C", "A"], "atoms_that_move_A": [["Al", 2.45], ["Mo", 2.41]], "Al_at_the_top": {"height_A": 2.66, "neighbours_A": {"Mo": [2.49, 2.54, 2.59, 2.61, 2.63, 2.71, 2.72, 2.95, 3.11]}, "next_atom_beyond_those_A": 3.45, "Voronoi_volume_A3": 16.4, "Bader_charge_e": 1.47}, "top_over_its_two_ends_eV": {"r²SCAN": [1.14, 1.6]}, "top_over_the_lowest_form_eV": {"r²SCAN": 1.6}}, {"hop": 2, "between_forms": ["C", "A"], "atoms_that_move_A": [["Al", 2.47], ["Mo", 2.41]], "Al_at_the_top": {"height_A": 2.75, "neighbours_A": {"Mo": [2.5, 2.54, 2.59, 2.6, 2.63, 2.71, 2.72, 2.96, 3.1]}, "next_atom_beyond_those_A": 3.44, "Voronoi_volume_A3": 16.4, "Bader_charge_e": 1.47}, "top_over_its_two_ends_eV": {"r²SCAN": [1.14, 1.61]}, "top_over_the_lowest_form_eV": {"r²SCAN": 1.61}}], "lowest_route_along_[1-10]": {"hops_in_a_repeat": 2, "repeat_A": {"[1-10]": 2.23, "[11-2]": 3.86}, "highest_hop": 2, "migration_barrier_eV": {"r²SCAN": 1.61, "PBEsol": 1.57, "RPBE": 1.43}}, "lowest_route_along_[11-2]": {"hops_in_a_repeat": 2, "repeat_A": {"[1-10]": 2.23, "[11-2]": 3.86}, "highest_hop": 2, "migration_barrier_eV": {"r²SCAN": 1.61, "PBEsol": 1.57, "RPBE": 1.43}}}], "result": {"in the perfect crystal": {"carried_in_r²SCAN_by": "Al in place of Mo, with one Mo vacancy", "activation_energy_eV": {"r²SCAN": 4.45, "PBEsol": 4.27, "RPBE": 3.99}}, "along [1-10]": {"carried_in_r²SCAN_by": "Al in place of Mo, with one Mo vacancy", "activation_energy_eV": {"r²SCAN": 1.96, "PBEsol": 1.74, "RPBE": 1.69}}, "along [11-2]": {"carried_in_r²SCAN_by": "Al in place of Mo, with one Mo vacancy", "activation_energy_eV": {"r²SCAN": 1.97, "PBEsol": 1.74, "RPBE": 1.69}}, "segregation_energy_eV_negative_if_bound": {"r²SCAN": -0.24, "PBEsol": -0.13, "RPBE": -0.19}, "easiest_top_over_the_lowest_state_in_the_perfect_crystal_eV": {"r²SCAN": 1.73, "PBEsol": 1.61, "RPBE": 1.51}, "easiest_direction_less_the_perfect_crystal_eV": {"r²SCAN": -2.49, "PBEsol": -2.53, "RPBE": -2.29}, "agreement": "The methods agree on the sign. In r²SCAN, PBEsol and RPBE the activation energy is lower along the boundary. They span 0.24 eV, or 9% of the largest.", "with_the_segregation_energy_counted": {"about": "That difference plus the segregation energy is the change in the activation energy of the flux of Al, while it's dilute and in equilibrium with the perfect crystal. A strongly bound one soon fills its sites, and then gains less.", "easiest_direction_less_the_perfect_crystal_eV": {"r²SCAN": -2.72, "PBEsol": -2.66, "RPBE": -2.48}, "agreement": "The methods agree on the sign. In r²SCAN, PBEsol and RPBE that flux has a lower activation energy along the boundary. They span 0.24 eV, or 9% of the largest."}, "log10_rates": {"about": "The common logarithm of (kT/h) exp(−E/kT), per second, with that activation energy as E. The prefactor is assumed, and entropies and correlation are left out, so it may be off by a few powers of ten.", "at_100_C": {"easiest direction": {"r²SCAN": -13.6, "PBEsol": -10.6, "RPBE": -9.9, "spread": 3.7}, "perfect crystal": {"r²SCAN": -47.2, "PBEsol": -44.8, "RPBE": -41.0, "spread": 6.2}}, "at_400_C": {"easiest direction": {"r²SCAN": -1.5, "PBEsol": 0.1, "RPBE": 0.5, "spread": 2.0}, "perfect crystal": {"r²SCAN": -20.2, "PBEsol": -18.8, "RPBE": -16.7, "spread": 3.5}}}}, "structures": {"of": "Al in place of Mo, with one Mo vacancy, at the boundary, relaxed in r²SCAN", "cell_A": [[8.9117, 0.0, 0.0], [4.4559, 7.7178, 0.0], [0.0, 0.0, 27.8113]], "boundary_at_z_A": 13.91, "symbols": "Mo Mo Mo Mo Mo Mo Mo Mo Mo Mo Mo Mo Mo Mo Mo Mo Mo Mo Mo Mo Mo Mo Mo Mo Mo Mo Mo Mo Mo Mo Mo Mo Mo Mo Mo Mo Mo Mo Mo Mo Mo Mo Mo Mo Mo Mo Mo Mo Mo Mo Mo Mo Mo Mo Mo Mo Mo Mo Mo Mo Mo Mo Mo Mo Mo Mo Mo Mo Mo Mo Mo Mo Mo Mo Mo Mo Mo Mo Mo Mo Mo Mo Mo Mo Mo Mo Mo Mo Mo Mo Mo Mo Mo Mo Mo Mo Mo Mo Mo Mo Mo Mo Mo Mo Mo Mo Mo Mo Mo Mo Mo Mo Mo Mo Mo Mo Mo Mo Al", "lowest_form_A": [[3.34, 1.93, 0.01], [1.06, 0.78, 1.22], [5.52, 3.34, 1.92], [5.62, 3.09, 25.91], [1.17, 0.51, 26.6], [5.57, 5.79, 0.01], [3.29, 4.64, 1.22], [7.74, 7.2, 1.92], [7.85, 6.95, 25.91], [3.4, 4.37, 26.6], [7.8, 1.93, 0.01], [5.51, 0.78, 1.22], [9.97, 3.34, 1.92], [10.08, 3.09, 25.91], [5.63, 0.51, 26.6], [10.03, 5.79, 0.01], [7.74, 4.64, 1.22], [12.2, 7.2, 1.92], [12.31, 6.95, 25.91], [7.85, 4.37, 26.6], [3.29, 2.07, 2.88], [1.07, 0.78, 3.8], [5.52, 3.36, 4.71], [3.29, 2.08, 5.62], [1.07, 0.79, 6.55], [5.53, 3.37, 7.46], [3.3, 2.09, 8.39], [1.08, 0.81, 9.28], [5.54, 3.38, 10.19], [3.28, 2.12, 11.13], [1.09, 0.8, 12.05], [5.54, 3.35, 12.79], [3.32, 1.97, 13.94], [1.12, 0.82, 14.9], [3.4, 1.83, 16.68], [5.6, 3.08, 17.75], [1.15, 0.5, 18.48], [3.37, 1.78, 19.44], [5.61, 3.06, 20.38], [1.16, 0.49, 21.26], [3.39, 1.79, 22.2], [5.62, 3.07, 23.12], [1.16, 0.51, 24.02], [3.4, 1.79, 24.95], [5.52, 5.93, 2.88], [3.29, 4.64, 3.8], [7.75, 7.22, 4.71], [5.52, 5.94, 5.62], [3.3, 4.65, 6.54], [7.76, 7.23, 7.46], [5.53, 5.94, 8.38], [3.3, 4.66, 9.3], [7.76, 7.22, 10.18], [5.54, 5.95, 11.12], [3.31, 4.65, 12.13], [7.77, 7.28, 12.77], [5.56, 5.86, 13.95], [7.81, 6.92, 15.18], [3.2, 4.31, 15.64], [5.6, 5.57, 16.7], [7.82, 6.92, 17.67], [3.36, 4.35, 18.54], [5.61, 5.64, 19.44], [7.84, 6.93, 20.37], [3.38, 4.35, 21.28], [5.62, 5.64, 22.2], [7.84, 6.93, 23.11], [3.39, 4.37, 24.02], [5.62, 5.65, 24.95], [7.74, 2.07, 2.88], [5.52, 0.78, 3.81], [9.98, 3.36, 4.71], [7.75, 2.08, 5.62], [5.53, 0.79, 6.54], [9.98, 3.37, 7.47], [7.77, 2.09, 8.39], [5.53, 0.81, 9.29], [9.99, 3.38, 10.27], [7.79, 2.12, 11.13], [5.54, 0.81, 12.0], [10.0, 3.37, 13.11], [7.8, 1.97, 13.94], [5.6, 0.49, 15.78], [7.8, 1.83, 16.68], [10.06, 3.0, 17.54], [5.61, 0.48, 18.54], [7.84, 1.78, 19.44], [10.07, 3.06, 20.34], [5.61, 0.49, 21.28], [7.84, 1.79, 22.2], [10.07, 3.07, 23.11], [5.62, 0.51, 24.01], [7.85, 1.79, 24.95], [9.97, 5.93, 2.88], [7.75, 4.64, 3.8], [12.2, 7.22, 4.71], [9.98, 5.93, 5.62], [7.75, 4.65, 6.54], [12.21, 7.23, 7.46], [9.99, 5.94, 8.38], [7.76, 4.66, 9.3], [12.22, 7.22, 10.18], [9.99, 5.92, 11.14], [7.78, 4.65, 12.13], [12.22, 7.28, 12.77], [10.02, 5.88, 13.87], [12.28, 6.91, 15.18], [7.98, 4.31, 15.65], [10.05, 5.59, 16.69], [12.3, 6.93, 17.67], [7.86, 4.35, 18.55], [10.06, 5.62, 19.42], [12.3, 6.93, 20.37], [7.84, 4.35, 21.28], [10.07, 5.64, 22.19], [12.31, 6.93, 23.11], [7.85, 4.37, 24.02], [10.08, 5.65, 24.94], [5.59, 3.16, 15.25]], "top_of_the_easiest_route_A": [[3.34, 1.93, 0.01], [1.06, 0.78, 1.22], [5.52, 3.34, 1.92], [5.62, 3.09, 25.91], [1.17, 0.51, 26.6], [5.57, 5.79, 0.01], [3.29, 4.64, 1.22], [7.74, 7.2, 1.92], [7.85, 6.95, 25.91], [3.4, 4.37, 26.6], [7.8, 1.93, 0.01], [5.51, 0.78, 1.22], [9.97, 3.34, 1.92], [10.08, 3.09, 25.91], [5.63, 0.51, 26.6], [10.03, 5.79, 0.01], [7.74, 4.64, 1.22], [12.2, 7.2, 1.92], [12.31, 6.95, 25.91], [7.85, 4.37, 26.6], [3.29, 2.07, 2.87], [1.07, 0.78, 3.8], [5.53, 3.36, 4.71], [3.3, 2.08, 5.63], [1.08, 0.79, 6.54], [5.55, 3.36, 7.46], [3.31, 2.09, 8.36], [1.09, 0.8, 9.28], [5.5, 3.32, 10.11], [3.35, 1.98, 11.17], [1.17, 0.9, 12.19], [3.39, 1.84, 13.9], [5.53, 3.03, 14.98], [1.12, 0.49, 15.77], [3.34, 1.78, 16.71], [5.59, 3.08, 17.63], [1.14, 0.49, 18.53], [3.36, 1.78, 19.44], [5.6, 3.07, 20.36], [1.15, 0.5, 21.28], [3.38, 1.78, 22.21], [5.61, 3.08, 23.12], [1.16, 0.51, 24.02], [3.39, 1.79, 24.95], [5.52, 5.93, 2.88], [3.3, 4.64, 3.8], [7.76, 7.22, 4.71], [5.53, 5.93, 5.62], [3.31, 4.65, 6.55], [7.77, 7.2, 7.45], [5.56, 5.93, 8.39], [3.32, 4.66, 9.31], [7.79, 7.28, 10.07], [5.51, 5.95, 11.15], [3.23, 4.31, 12.91], [7.72, 6.76, 12.48], [5.54, 5.72, 13.92], [7.82, 6.98, 14.96], [3.33, 4.36, 15.78], [5.6, 5.63, 16.69], [7.81, 6.92, 17.62], [3.36, 4.35, 18.54], [5.59, 5.64, 19.45], [7.83, 6.93, 20.36], [3.37, 4.36, 21.28], [5.61, 5.64, 22.2], [7.84, 6.93, 23.12], [3.38, 4.37, 24.02], [5.62, 5.65, 24.95], [7.75, 2.07, 2.87], [5.53, 0.78, 3.8], [9.99, 3.36, 4.71], [7.76, 2.08, 5.63], [5.54, 0.79, 6.55], [10.0, 3.37, 7.48], [7.79, 2.1, 8.39], [5.55, 0.79, 9.24], [10.08, 3.35, 10.24], [7.8, 1.98, 11.16], [5.86, 3.5, 12.56], [7.78, 1.77, 13.97], [10.05, 3.0, 14.83], [5.57, 0.49, 15.84], [7.82, 1.79, 16.71], [10.04, 3.06, 17.6], [5.59, 0.49, 18.53], [7.82, 1.79, 19.44], [10.05, 3.07, 20.36], [5.6, 0.5, 21.28], [7.84, 1.78, 22.21], [10.07, 3.07, 23.12], [5.61, 0.51, 24.02], [7.85, 1.79, 24.95], [9.98, 5.93, 2.87], [7.76, 4.64, 3.8], [12.21, 7.22, 4.71], [9.99, 5.93, 5.62], [7.77, 4.64, 6.56], [12.23, 7.22, 7.43], [9.99, 5.91, 8.38], [7.78, 4.64, 9.4], [12.22, 7.24, 10.07], [10.05, 5.9, 11.14], [8.78, 3.92, 12.57], [12.3, 7.03, 12.52], [10.06, 5.72, 13.93], [12.24, 6.94, 14.99], [7.81, 4.35, 15.7], [10.03, 5.61, 16.7], [12.28, 6.92, 17.64], [7.82, 4.35, 18.52], [10.05, 5.64, 19.44], [12.28, 6.93, 20.36], [7.83, 4.36, 21.28], [10.06, 5.64, 22.2], [12.3, 6.93, 23.12], [7.84, 4.37, 24.02], [10.08, 5.65, 24.95], [5.51, 0.7, 12.52]]}, "run_times": ["search for forms and paths on the learned potential PET-MAD, 34 runs (119 to 129 atoms): 2 to 2,615 s each on 8 vCPUs (AMD EPYC, AMD EPYC 9755, Intel Xeon).", "search for forms and paths on the learned potential PET-MAD, 3 runs (119 to 121 atoms): 31 to 3,239 s each on 16 vCPUs (AMD EPYC 9755, Intel Xeon).", "r²SCAN relaxations of forms, paths and saddles in the DFT code, 98 runs (119 to 128 atoms): 147 to 12,397 s each on 8 vCPUs (AMD EPYC, AMD EPYC 9755, Intel Xeon, Intel Xeon 6975P-C).", "r²SCAN single point, with a search for lower electronic states, in the DFT code, 28 runs (119 to 128 atoms): 33 to 59 s each on one H100.", "PBEsol stresses of the perfect crystal, for its lattice, in the DFT code (1 atoms): 5 s on 16 vCPUs (AMD EPYC).", "PBEsol single point, with a search for lower electronic states, in the DFT code, 13 runs (119 to 128 atoms): 19 to 31 s each on one H100.", "RPBE stresses of the perfect crystal, for its lattice, in the DFT code (1 atoms): 4 s on 16 vCPUs (AMD EPYC).", "RPBE single point, with a search for lower electronic states, in the DFT code, 13 runs (119 to 128 atoms): 17 to 26 s each on one H100.", "r²SCAN relaxations of forms, paths and saddles in the DFT code, 15 runs (119 atoms): 13 to 154 s each on one H100.", "force constants on the learned potential PET-MAD, from which DFT's optimiser starts, 14 runs (119 atoms): 38 to 50 s each on 8 vCPUs (AMD EPYC 9755).", "r²SCAN single point, with a search for lower electronic states, in the DFT code, 2 runs (120 to 128 atoms): 265 to 537 s each on 16 vCPUs (AMD EPYC).", "PBEsol single point, with a search for lower electronic states, in the DFT code, 2 runs (120 to 128 atoms): 143 to 201 s each on 16 vCPUs (AMD EPYC).", "RPBE single point, with a search for lower electronic states, in the DFT code, 2 runs (120 to 128 atoms): 108 to 193 s each on 16 vCPUs (AMD EPYC)."]}